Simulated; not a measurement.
{"material": "amorphous B₃₉Zn₃₉Si₂₂ oxide", "family": "silicate glasses and oxynitrides", "design": {"base": "B", "second": "Si", "second_percent": 22, "third": "Zn", "third_percent": 39, "fourth": null, "fourth_percent": 0, "nitrogen": 0}, "nominal_atomic_percent": {"B": 16.15, "O": 58.59, "Si": 9.11, "Zn": 16.15}, "method": "One cell of this glass, which learned potentials quenched from the melt and DFT then relaxed. One cell's values scatter about the glass's. Springs kept the hot anions from pairing. So fast a quench leaves more disorder than a real glass has, and the composition may really crystallise or unmix. VASP then calculated the cells in r²SCAN+rVV10 at one k-point, without spin. A cell counts as relaxed if no force is over 0.15 eV/Å. A learned potential proposes how the ions follow a strain or a field, and directions in which it slides are pinned. That can leave one cell's modulus a fifth too high. The moduli are Voigt's averages, an upper bound. Neighbours are counted within 1.32 times the cation's usual distance to its three nearest anions, and their means are over the cations. The mean bond length averages each kind of bond's median. The formation energy is from the elements' crystals and molecules, whose runs had their own cutoff and k-meshes, with no correction. The electrons' responses are plain r²SCAN's. The spectrum is of independent electrons on a finer mesh, with the empty bands raised by HSE06's shift. Tauc's line is fitted where α is 30,000 to 200,000 per cm, and no gap is given where it ends well below the cells' lowest transitions. The index is at 633 nm, from ε∞ in a finite field, with that spectrum's dispersion.", "check_against_measurements": {"summary": "Against measurements on dense films and bulk glasses of oxides and oxynitrides, this method's mean error, and its root-mean-square error in a change, were: density 1% low and 5% (45 cases); Young's modulus 18% low and 21% (29 cases); index 1% high and 3% (34 cases); dielectric constant κ 3% low and 37% (76 cases); Tauc gap 13% low and 23% (31 cases, and 1 with no value). Over amorphous materials of all sorts, they were 1% high and 2% for 50 bond lengths, and 1% high and 13% for 53 coordination numbers. No formation energy or thermal conductivity was compared.", "properties": {"density": {"bar": "met", "least_change_taken_as_resolved": "12%"}, "Young's modulus": {"bar": "missed, with an error in a change of 21% (23% among films), against a bar of 11% and 64% for predicting no change", "least_change_taken_as_resolved": "26%"}, "refractive index": {"bar": "missed, with an error in a change of 4.1% among films, against a bar of 3.5% and 19% for predicting no change", "least_change_taken_as_resolved": "7%"}, "dielectric constant κ": {"bar": "missed, with an error in a change of 37% (45% among films), against a bar of 15% and 90% for predicting no change", "least_change_taken_as_resolved": "57%"}, "Tauc gap": {"bar": "missed, with an error in a change of 23%, against a bar of 9% and 39% for predicting no change", "least_change_taken_as_resolved": "26%"}, "mean bond length": {"bar": "missed, with an error in a change of 2.7% among films, against a bar of 2% and 22% for predicting no change", "least_change_taken_as_resolved": "4%"}, "mean coordination number": {"bar": "missed, with an error in a change of 13% (15% among films), against a bar of 10% and 69% for predicting no change", "least_change_taken_as_resolved": "17%"}}}, "atoms_in_the_cell": {"B": 16, "O": 58, "Si": 9, "Zn": 16}, "density_g_per_cm3": 3.433, "youngs_modulus_gpa": 68.429, "mean_coordination": 3.805, "mean_bond_length_angstrom": 1.697, "formation_energy_ev_per_atom": -2.337, "static_dielectric_constant": 7.283, "refractive_index": 1.654, "bulk_modulus_gpa": 48.995, "shear_modulus_gpa": 27.0, "electronic_dielectric_constant": 2.692, "hse06_gap_between_levels_at_gamma_ev": 4.626, "failures": [], "structure_from_the_learned_potential": {"cubic_cell_side_angstrom": 10.58, "positions_angstrom": {"B": [[9.761, 0.09, 2.006], [1.97, 9.496, 8.981], [7.524, 6.496, 7.062], [8.555, 0.617, 10.507], [1.239, 3.526, 8.138], [9.756, 3.946, 9.495], [3.707, 0.56, 5.278], [4.414, 8.575, 2.596], [8.106, 5.477, 4.928], [9.238, 4.275, 2.996], [2.168, 2.431, 4.626], [0.779, 1.626, 6.625], [6.792, 3.911, 3.28], [1.231, 3.379, 0.149], [2.708, 4.145, 6.428], [5.165, 5.157, 1.876]], "O": [[8.023, 6.907, 4.592], [1.047, 1.585, 5.277], [0.438, 6.861, 5.763], [3.429, 1.841, 5.0], [1.922, 2.556, 3.258], [2.088, 3.823, 5.23], [8.121, 7.643, 7.36], [9.985, 9.668, 5.255], [0.511, 0.418, 2.601], [6.97, 2.505, 3.532], [1.516, 2.134, 0.704], [1.588, 9.17, 7.754], [3.923, 6.39, 4.811], [10.333, 3.763, 8.228], [8.458, 4.406, 9.44], [5.386, 8.601, 3.58], [1.318, 9.101, 10.172], [4.379, 8.192, 7.139], [9.547, 7.68, 10.262], [9.266, 4.791, 4.418], [9.554, 0.845, 0.767], [5.895, 5.507, 0.771], [5.476, 4.195, 2.767], [7.898, 10.266, 6.83], [8.638, 0.407, 2.896], [7.864, 4.448, 2.419], [6.881, 4.727, 4.582], [1.874, 4.672, 7.389], [4.193, 5.98, 8.862], [10.39, 3.659, 0.037], [5.953, 7.981, 9.18], [4.068, 4.077, 6.63], [8.529, 1.466, 5.214], [9.561, 2.884, 3.069], [8.235, 5.443, 6.447], [10.1, 5.115, 2.23], [1.752, 5.813, 3.308], [1.049, 7.019, 1.172], [10.245, 0.987, 7.111], [1.897, 3.571, 9.419], [3.06, 0.473, 2.053], [1.579, 2.319, 7.457], [3.15, 8.122, 3.048], [3.14, 10.193, 9.228], [4.05, 5.938, 2.098], [7.043, 2.468, 7.461], [8.136, 9.849, 10.25], [4.638, 8.764, 1.271], [7.477, 7.869, 1.377], [9.71, 9.232, 1.78], [5.961, 0.344, 8.642], [7.894, 1.625, 9.869], [6.156, 6.186, 7.214], [1.843, 4.577, 0.895], [1.103, 6.673, 9.162], [4.895, 0.238, 5.964], [2.904, 10.043, 5.03], [5.604, 2.934, 9.586]], "Si": [[9.214, 0.237, 6.099], [5.091, 7.119, 8.116], [0.593, 7.651, 10.342], [8.453, 1.838, 3.588], [8.713, 8.644, 0.688], [3.224, 6.512, 3.368], [0.984, 5.553, 1.858], [6.566, 1.82, 8.922], [1.773, 1.427, 2.111]], "Zn": [[9.385, 7.844, 5.678], [4.141, 8.478, 5.218], [2.481, 5.424, 9.606], [1.079, 10.275, 4.384], [6.598, 1.093, 6.127], [4.718, 4.072, 8.452], [5.793, 7.444, 0.432], [4.4, 10.132, 7.793], [0.574, 5.158, 4.97], [3.436, 10.156, 0.516], [1.119, 7.392, 7.362], [7.313, 9.275, 8.409], [5.194, 5.045, 5.387], [7.141, 7.851, 3.257], [7.56, 4.524, 0.503], [8.412, 3.796, 7.461]]}}, "structure_relaxed_by_dft": {"cubic_cell_side_angstrom": 10.509, "positions_angstrom": {"B": [[9.7, 0.064, 2.016], [1.938, 9.357, 8.812], [7.474, 6.462, 6.996], [8.566, 0.611, 10.395], [1.278, 3.599, 8.092], [9.699, 3.946, 9.432], [3.765, 0.591, 5.202], [4.263, 8.502, 2.57], [8.011, 5.484, 4.827], [9.101, 4.237, 2.869], [2.206, 2.431, 4.571], [0.871, 1.631, 6.612], [6.675, 3.832, 3.265], [1.244, 3.343, 0.148], [2.718, 4.125, 6.397], [5.034, 5.025, 1.911]], "O": [[7.976, 6.913, 4.528], [1.114, 1.569, 5.258], [0.423, 6.747, 5.698], [3.49, 1.869, 4.902], [1.919, 2.543, 3.209], [2.109, 3.812, 5.186], [8.06, 7.613, 7.292], [9.951, 9.61, 5.263], [0.527, 0.384, 2.597], [6.95, 2.46, 3.737], [1.564, 2.086, 0.661], [1.584, 8.918, 7.614], [3.775, 6.352, 4.899], [10.307, 3.796, 8.162], [8.404, 4.402, 9.356], [5.259, 8.551, 3.536], [1.274, 9.027, 10.03], [4.426, 8.195, 7.106], [9.438, 7.596, 10.187], [9.129, 4.737, 4.308], [9.508, 0.838, 0.789], [5.716, 5.408, 0.783], [5.358, 3.981, 2.718], [7.857, 10.305, 6.83], [8.582, 0.387, 2.926], [7.711, 4.281, 2.319], [6.745, 4.801, 4.458], [1.888, 4.746, 7.316], [4.175, 5.985, 8.859], [10.334, 3.588, 0.028], [5.966, 7.941, 9.162], [4.074, 4.004, 6.644], [8.675, 1.536, 5.236], [9.515, 2.862, 2.962], [8.16, 5.413, 6.35], [9.907, 5.131, 2.107], [1.627, 5.756, 3.323], [1.029, 7.007, 1.19], [10.309, 0.954, 7.149], [1.942, 3.618, 9.369], [3.062, 0.418, 2.023], [1.662, 2.397, 7.393], [3.013, 8.048, 3.073], [3.078, 10.114, 9.061], [3.981, 5.848, 2.234], [6.962, 2.524, 7.35], [8.089, 9.789, 10.179], [4.462, 8.633, 1.231], [7.358, 7.826, 1.374], [9.625, 9.138, 1.779], [5.879, 0.426, 8.679], [8.002, 1.615, 9.656], [6.107, 6.137, 7.188], [1.815, 4.539, 0.957], [1.085, 6.535, 9.168], [4.965, 0.293, 5.875], [2.939, 10.007, 5.014], [5.808, 3.061, 9.607]], "Si": [[9.228, 0.257, 6.141], [5.082, 7.112, 8.097], [0.552, 7.586, 10.269], [8.471, 1.828, 3.615], [8.613, 8.56, 0.689], [3.094, 6.452, 3.44], [0.898, 5.537, 1.856], [6.605, 1.851, 8.831], [1.785, 1.391, 2.083]], "Zn": [[9.361, 7.796, 5.648], [4.093, 8.42, 5.215], [2.551, 5.448, 9.761], [1.107, 10.175, 4.375], [6.598, 1.297, 5.863], [4.755, 4.093, 8.449], [5.684, 7.342, 0.461], [4.418, 10.148, 7.7], [0.498, 5.038, 4.93], [3.348, 10.078, 0.426], [1.2, 7.058, 7.323], [7.274, 9.249, 8.351], [5.135, 5.056, 5.413], [7.028, 7.864, 3.25], [7.25, 4.263, 0.363], [8.398, 3.799, 7.384]]}}, "run_times": ["melt and quench on the learned potential PET-MAD-S 1.6 (with VASP's single points, to correct its pressure), 6 runs (99 atoms): 2,155 to 3,514 s each on 16 vCPUs (AMD EPYC, Intel Xeon).", "r²SCAN+rVV10 relaxation in VASP, 6 runs (99 atoms): 839 to 2,792 s each on 16 vCPUs (AMD EPYC, Intel Xeon).", "r²SCAN response to a field in VASP, 4 runs (99 atoms): 1,275 to 1,949 s each on 16 vCPUs (AMD EPYC).", "r²SCAN+rVV10 force constants in VASP, 4 runs (99 atoms): 1,138 to 1,281 s each on 16 vCPUs (AMD EPYC).", "r²SCAN+rVV10 elastic constants in VASP, 6 runs (99 atoms): 1,681 to 2,446 s each on 16 vCPUs (AMD EPYC, Intel Xeon).", "HSE06 levels in VASP, 4 runs (99 atoms): 110 to 217 s each on 16 vCPUs (AMD EPYC, Intel Xeon).", "r²SCAN optical spectrum in VASP, 4 runs (99 atoms): 1,044 to 1,698 s each on 16 vCPUs (AMD EPYC)."]}